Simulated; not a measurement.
{"formula": "Ti2Ni4GaAl", "space_group": "P4/mmm", "property": "relaxed structure and formation energy", "method": {"name": "r²SCAN", "program": "dft", "known_error": "On alloys and other crystals with few anions or none in our tests, it missed measured formation enthalpies by 0.05 eV per atom and volumes by 1.5% on average. Its competing phases and elements may have used any of our builds. Put on one zero, their energies agreed within 0.13 meV per atom in nine of ten, but about one magnetic run in fifty ended in another state."}, "notes": ["A learned potential took the relaxation's first steps, and DFT finished it. No distortion of lower symmetry was looked for, except any that an order of spins or orbitals brings, so the crystal may be unstable against one.", "The hull is built from a list of measured and predicted phases of these elements, in the same method. Most of those were relaxed by a learned potential and then loosely by DFT, which in a few left the potential's cell as it was.", "In our tests the cohesive energies of 22 transition metals missed by 0.4 eV per atom on average, and a compound carries its elements' errors in proportion.", "The states at the Fermi level are averaged over about 0.1 eV.", "A label such as Ti1 counts that element's sites, in the structure's order.", "Our list of phases has no other structure of this formula, so none was compared."], "values": {"formation_energy_eV_per_atom": -0.595, "energy_above_hull_meV_per_atom": 0, "cohesive_energy_eV_per_atom": 4.9, "band_gap_eV": 0.0, "states_at_fermi_level_per_eV_per_atom": 0.82, "unenhanced_sommerfeld_coefficient_mJ_per_K2_per_mol_of_atoms": 1.94, "density_g_per_cm3": 7.12, "volume_Å3_per_atom": 12.45, "magnetic_order": "none", "dimensions_of_bonding": 3, "is_polar": false, "nearest_neighbours_Å": {"Ni–Al": 2.52, "Ti–Ni": 2.52, "Ni–Ga": 2.54}, "neighbours": {"Ti1": "8 Ni at 2.52 Å, 4 Al at 2.92 Å and 2 Ga at 2.92 Å", "Ti2": "8 Ni at 2.54 Å, 4 Ga at 2.92 Å and 2 Al at 2.92 Å", "Ni": "4 Ti (2 at 2.52 and 2 at 2.54 Å), 2 Al at 2.52 Å, 2 Ga at 2.54 Å and 6 Ni (1 at 2.89, 4 at 2.92 and 1 at 2.95 Å)", "Ga": "8 Ni at 2.54 Å and 6 Ti at 2.92 Å", "Al": "8 Ni at 2.52 Å and 6 Ti at 2.92 Å"}, "lowest_mixture_of_other_formulas": [{"formula": "Ni2TiAl", "space_group": "Fm-3m", "share_of_atoms": 0.5, "formation_energy_eV_per_atom": -0.636, "structure_is_from": "the Materials Project"}, {"formula": "Ni2TiGa", "space_group": "Fm-3m", "share_of_atoms": 0.5, "formation_energy_eV_per_atom": -0.555, "structure_is_from": "the Materials Project"}], "energy_above_that_mixture_meV_per_atom": 0}, "structure": {"cell": {"a": 4.129, "c": 5.843}, "sites": [["Ti", "1a", 0, 0, 0], ["Ti", "1d", 0.5, 0.5, 0.5], ["Ni", "4i", 0, 0.5, 0.2474], ["Ga", "1b", 0, 0, 0.5], ["Al", "1c", 0.5, 0.5, 0]], "relaxed_in": "r²SCAN", "before_relaxation": {"source": "a calculated one from the Open Quantum Materials Database", "space_group": "P4/mmm", "cell": {"a": 4.168, "c": 5.896}, "sites": [["Ti", "1a", 0, 0, 0], ["Ti", "1d", 0.5, 0.5, 0.5], ["Ni", "4i", 0, 0.5, 0.2493], ["Ga", "1b", 0, 0, 0.5], ["Al", "1c", 0.5, 0.5, 0]]}}, "notes_on_the_results": {"notes": ["The formation energy is relative to ω-Ti (lower in r²SCAN than its usual form), ferromagnetic fcc Ni, α-Ga and fcc Al.", "No lower state came from starting with parallel or opposed spins."]}, "run_times": {"relaxation_and_ground_state": ["The learned potential PET-OMat, first guess at the structure, which DFT may not use (8 atoms): 11 s on 4 vCPUs (AMD EPYC).", "r²SCAN single point, 16 runs: from 6 s (8 atoms, 288 k-points, light settings) to 34 s (16 atoms, 144 k-points, spin-polarised, light settings) on 4 vCPUs (AMD EPYC), summing to 4.1 min.", "r²SCAN relaxation (8 atoms, 392 k-points, 5 steps): 12 s on 4 vCPUs (AMD EPYC).", "r²SCAN single point with band energies (8 atoms, 490 k-points, bands at 207 k-points): 19 s on 4 vCPUs (AMD EPYC).", "Together these used 19 vCPU-minutes."]}}